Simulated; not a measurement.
{"material": "amorphous Si₀.₇Ca₀.₃O₁.₇ on GaAs", "family": "amorphous insulators on silicon, germanium and other cubic channels", "design": {"channel": "GaAs", "host": "Si", "guest": "Ca", "share": 0.3, "nitrogen": 0}, "what": "one periodic stack of amorphous Si₀.₇Ca₀.₃O₁.₇ and GaAs(001), with two interfaces", "formula": "Ca16Ga48As40O102Si37", "method": "A stack is periodic, with two abrupt interfaces on GaAs(001), and has no native oxide, interlayer, hydrogen or fixed charge. Both of the channel's faces end in Ga. The insulator has just enough extra anions to take the electrons of the faces' cut bonds. The insulator was melted and quenched between the faces by the learned potential PET-MAD, with every mass set to 25 u, under restraints that keep the channel whole, its back bonds free of anions, the anions apart and the film unpolarised. Then r²SCAN relaxed it for up to about eight steps at one k-point, with the channel's inner planes held, and lined up the two sides by the potentials at their atoms. The insulator's edges are medians over 6 cells of the glass alone, which PET-MAD quenched and r²SCAN relaxed. They are from PBE0 with 1/ε∞ of exact exchange, in one snapshot of PET-MAD's zero-point and 300 K vibrations. The channel's edges are HSE06's at r²SCAN's lattice, with the valence edge raised as spin–orbit coupling raises r²SCAN's. The code is our DFT code, but for the channel's lattice and spin–orbit shift and the glass's ε∞, which are VASP's.", "check_against_measurements": {"summary": "This method failed its check, against internal photoemission from one group on 12 channels and photoemission from seven groups on silicon. Between channels, a change in the insulator's conduction edge over the channel's valence edge was 0.68 eV off (root mean square), where 0.5 was allowed and predicting no change gives 0.70. A change of insulator was 0.69 eV off for electrons, against 0.64, and 0.87 for holes, against 0.92. Without silica, both were about twice as far off as predicting no change. Against internal photoemission, the conduction edges of insulators other than silica lay 0.5 eV too low on silicon, on average, and 0.5 eV too high on germanium. Barriers for holes were 0.7 eV too high on average, and Al₂O₃'s and HfO₂'s on silicon 0.9 to 2.3 eV too high. Nine of the alloy channels weren't compared, SiGe among them. The channel's gap, which the barrier for electrons subtracts, is unchecked, as are the density, the permittivity and the bonds.", "properties": {}}, "caveats": ["The potential feels no long-range field, and it sets where the ions near the interface end up, and so the interface's dipole. Melting eight pairs again in r²SCAN moved their mean barriers by up to 0.7 eV, and the standard errors leave that out.", "A stack has a gap if r²SCAN gives it over 0.3 eV at its one k-point. The others are averaged in, and the mean is unsound if they are the majority.", "By our own rule, a cell is partly crystallised if its cations' strongest Bragg peak is over half a perfect crystal's. Glassy ones have 0.15 to 0.4 of it, and some lie between.", "The hybrid's gaps of these glasses can miss those of real films by about 2 eV either way. Silica's is 9.9 eV against a measured 8.9 (Afanas'ev and Stesmans, 2000)."], "this_stack": {"electron_barrier_ev": 3.007, "hole_barrier_ev": 3.985, "r2scan_gap_at_one_k_point_ev": 1.863}, "mean_of_all_stacks": {"electron_barrier_ev": 2.799, "hole_barrier_ev": 4.192, "percent_with_a_gap": 100.0}, "partly_crystallised": false, "strongest_bragg_peak_of_the_cations": 0.202, "mean_atom_of_the_channel_faces": {"bonds_to_insulator_anions": 2.125, "bonds_to_insulator_cations": 0.062, "bonds_along_the_face": 0.0, "share_with_under_four_bonds": 0.0}, "largest_force_left_ev_angstrom": 0.078, "quench_ps": 13.8, "structure_from_learned_potential": {"lattice_angstrom": [[11.336, 0.0, 0.0], [0.0, 11.336, 0.0], [0.0, 0.0, 33.439]], "sites_fractional": [["Ga", 0.0287, 0.0201, 0.4211], ["Ga", 0.243, 0.2504, 0.4117], ["Ga", 0.9883, 0.4943, 0.4189], ["Ga", 0.2678, 0.794, 0.4283], ["Ga", 0.4774, 0.9939, 0.4299], ["Ga", 0.785, 0.2947, 0.4266], ["Ga", 0.5173, 0.507, 0.4247], ["Ga", 0.7054, 0.7576, 0.4349], ["As", 0.1205, 0.3822, 0.3759], ["As", 0.385, 0.1276, 0.3801], ["As", 0.1302, 0.8784, 0.3797], ["As", 0.373, 0.631, 0.3875], ["As", 0.6336, 0.3797, 0.3817], ["As", 0.8782, 0.1341, 0.3848], ["As", 0.6131, 0.8825, 0.3852], ["As", 0.8638, 0.6347, 0.3836], ["Ga", 0.9975, 0.2479, 0.3375], ["Ga", 0.2533, 0.0029, 0.3381], ["Ga", 0.9959, 0.7468, 0.3406], ["Ga", 0.2562, 0.5082, 0.3393], ["Ga", 0.5078, 0.2553, 0.3389], ["Ga", 0.7521, 0.0019, 0.3421], ["Ga", 0.4972, 0.7492, 0.3411], ["Ga", 0.7572, 0.5066, 0.339], ["As", 0.125, 0.125, 0.2966], ["As", 0.375, 0.375, 0.2966], ["As", 0.125, 0.625, 0.2966], ["As", 0.375, 0.875, 0.2966], ["As", 0.625, 0.125, 0.2966], ["As", 0.875, 0.375, 0.2966], ["As", 0.625, 0.625, 0.2966], ["As", 0.875, 0.875, 0.2966], ["Ga", 0.0, 0.0, 0.2543], ["Ga", 0.25, 0.25, 0.2543], ["Ga", 0.0, 0.5, 0.2543], ["Ga", 0.25, 0.75, 0.2543], ["Ga", 0.5, 0.0, 0.2543], ["Ga", 0.75, 0.25, 0.2543], ["Ga", 0.5, 0.5, 0.2543], ["Ga", 0.75, 0.75, 0.2543], ["As", 0.125, 0.375, 0.2119], ["As", 0.375, 0.125, 0.2119], ["As", 0.125, 0.875, 0.2119], ["As", 0.375, 0.625, 0.2119], ["As", 0.625, 0.375, 0.2119], ["As", 0.875, 0.125, 0.2119], ["As", 0.625, 0.875, 0.2119], ["As", 0.875, 0.625, 0.2119], ["Ga", 0.0, 0.25, 0.1695], ["Ga", 0.25, 0.0, 0.1695], ["Ga", 0.0, 0.75, 0.1695], ["Ga", 0.25, 0.5, 0.1695], ["Ga", 0.5, 0.25, 0.1695], ["Ga", 0.75, 0.0, 0.1695], ["Ga", 0.5, 0.75, 0.1695], ["Ga", 0.75, 0.5, 0.1695], ["As", 0.125, 0.125, 0.1271], ["As", 0.375, 0.375, 0.1271], ["As", 0.125, 0.625, 0.1271], ["As", 0.375, 0.875, 0.1271], ["As", 0.625, 0.125, 0.1271], ["As", 0.875, 0.375, 0.1271], ["As", 0.625, 0.625, 0.1271], ["As", 0.875, 0.875, 0.1271], ["Ga", 0.9996, 0.0016, 0.0843], ["Ga", 0.2398, 0.2566, 0.0835], ["Ga", 0.996, 0.4992, 0.0836], ["Ga", 0.2545, 0.7448, 0.087], ["Ga", 0.4982, 0.0065, 0.0839], ["Ga", 0.7401, 0.2568, 0.0838], ["Ga", 0.4977, 0.5063, 0.0851], ["Ga", 0.7526, 0.7476, 0.0827], ["As", 0.1055, 0.3686, 0.0389], ["As", 0.365, 0.1315, 0.0408], ["As", 0.1317, 0.8665, 0.0469], ["As", 0.3762, 0.6277, 0.0398], ["As", 0.6095, 0.3856, 0.0402], ["As", 0.8703, 0.1335, 0.0431], ["As", 0.6217, 0.8787, 0.0422], ["As", 0.8685, 0.6134, 0.0386], ["Ga", 0.9329, 0.2638, 0.9878], ["Ga", 0.2654, 0.974, 0.0034], ["Ga", 0.0353, 0.7164, 0.0075], ["Ga", 0.236, 0.5016, 0.0033], ["Ga", 0.4529, 0.2857, 0.998], ["Ga", 0.7538, 0.0021, 0.0022], ["Ga", 0.4778, 0.7807, 0.9988], ["Ga", 0.7514, 0.4674, 0.9891], ["Si", 0.2333, 0.3311, 0.9311], ["Ca", 0.8322, 0.1427, 0.7815], ["O", 0.869, 0.8698, 0.5255], ["O", 0.2934, 0.4513, 0.6834], ["O", 0.8708, 0.9142, 0.9804], ["O", 0.983, 0.6428, 0.7207], ["O", 0.5189, 0.5916, 0.5269], ["Si", 0.3522, 0.8468, 0.8301], ["Ca", 0.7437, 0.6987, 0.628], ["O", 0.3992, 0.6254, 0.5946], ["Si", 0.7266, 0.1976, 0.5736], ["Si", 0.1359, 0.9063, 0.8724], ["O", 0.0634, 0.1946, 0.6914], ["O", 0.8813, 0.8776, 0.9004], ["Ca", 0.0651, 0.8478, 0.5285], ["O", 0.5414, 0.8771, 0.7327], ["Si", 0.6673, 0.2131, 0.9481], ["Ca", 0.4236, 0.2403, 0.5105], ["O", 0.6612, 0.5366, 0.9495], ["O", 0.1551, 0.5931, 0.6132], ["O", 0.6752, 0.1168, 0.5362], ["O", 0.6072, 0.5191, 0.6031], ["Ca", 0.1153, 0.0124, 0.7034], ["O", 0.4701, 0.5102, 0.7338], ["Si", 0.5303, 0.6214, 0.5791], ["O", 0.0156, 0.7624, 0.9544], ["Si", 0.8645, 0.9134, 0.4802], ["Ca", 0.9263, 0.4936, 0.5127], ["O", 0.3987, 0.9292, 0.7961], ["Si", 0.3471, 0.9954, 0.6608], ["O", 0.3469, 0.6782, 0.6982], ["O", 0.2814, 0.7349, 0.8095], ["O", 0.7927, 0.8875, 0.6173], ["Si", 0.0343, 0.535, 0.6238], ["Si", 0.5858, 0.734, 0.8461], ["O", 0.8891, 0.3988, 0.4485], ["Si", 0.169, 0.1939, 0.4835], ["O", 0.8543, 0.2604, 0.5628], ["O", 0.2401, 0.1412, 0.524], ["O", 0.2202, 0.1898, 0.9308], ["O", 0.7557, 0.2877, 0.9776], ["Si", 0.6763, 0.9784, 0.8273], ["O", 0.0491, 0.211, 0.5093], ["O", 0.0126, 0.582, 0.9101], ["O", 0.9925, 0.974, 0.4719], ["O", 0.1004, 0.3836, 0.9318], ["Ca", 0.336, 0.8403, 0.7368], ["O", 0.1287, 0.7802, 0.8945], ["Si", 0.6715, 0.1147, 0.4862], ["O", 0.0863, 0.2423, 0.5841], ["O", 0.6431, 0.0639, 0.7912], ["O", 0.4583, 0.8936, 0.6585], ["O", 0.29, 0.5796, 0.4994], ["O", 0.4474, 0.52, 0.8673], ["O", 0.8522, 0.8122, 0.4467], ["Si", 0.6648, 0.671, 0.9342], ["Si", 0.9589, 0.3021, 0.5936], ["O", 0.8154, 0.4957, 0.6996], ["O", 0.8241, 0.2492, 0.837], ["O", 0.065, 0.6379, 0.795], ["Si", 0.1076, 0.1001, 0.9366], ["Si", 0.9321, 0.1973, 0.6772], ["O", 0.4566, 0.3532, 0.6321], ["O", 0.8818, 0.404, 0.8918], ["O", 0.8199, 0.9853, 0.8294], ["Ca", 0.343, 0.2532, 0.6805], ["O", 0.7532, 0.5729, 0.5209], ["O", 0.6227, 0.9974, 0.8713], ["O", 0.2939, 0.375, 0.8906], ["O", 0.6097, 0.7362, 0.5799], ["O", 0.5345, 0.0865, 0.4741], ["O", 0.3801, 0.4055, 0.5443], ["O", 0.2528, 0.5599, 0.7562], ["Si", 0.4026, 0.5009, 0.5101], ["O", 0.2764, 0.9215, 0.8633], ["O", 0.384, 0.897, 0.9758], ["Si", 0.3049, 0.5107, 0.8752], ["Ca", 0.4783, 0.071, 0.7572], ["Si", 0.8872, 0.8242, 0.944], ["O", 0.6589, 0.8277, 0.8184], ["Si", 0.9752, 0.4511, 0.9242], ["O", 0.5802, 0.6177, 0.8169], ["O", 0.0871, 0.0247, 0.895], ["O", 0.4624, 0.4366, 0.4718], ["O", 0.4592, 0.7895, 0.8588], ["Ca", 0.649, 0.695, 0.75], ["O", 0.6582, 0.3781, 0.7387], ["O", 0.5582, 0.7553, 0.9502], ["O", 0.6486, 0.7779, 0.4933], ["O", 0.8327, 0.2586, 0.7084], ["O", 0.9419, 0.8211, 0.7728], ["O", 0.0703, 0.6409, 0.5289], ["O", 0.9258, 0.6223, 0.6421], ["Si", 0.7431, 0.3702, 0.7001], ["Si", 0.0456, 0.9221, 0.7812], ["O", 0.756, 0.0082, 0.4732], ["O", 0.7149, 0.2418, 0.9032], ["O", 0.3125, 0.3763, 0.9707], ["O", 0.452, 0.2679, 0.738], ["O", 0.6305, 0.6034, 0.4514], ["O", 0.6867, 0.0707, 0.9553], ["O", 0.662, 0.6955, 0.885], ["Si", 0.1536, 0.624, 0.4906], ["O", 0.9153, 0.4327, 0.9689], ["Ca", 0.698, 0.8933, 0.554], ["O", 0.144, 0.0111, 0.9707], ["O", 0.5288, 0.2415, 0.9524], ["O", 0.6769, 0.363, 0.6576], ["Si", 0.9522, 0.6775, 0.767], ["O", 0.6477, 0.7492, 0.6817], ["O", 0.1525, 0.6234, 0.9751], ["O", 0.9829, 0.1702, 0.9442], ["O", 0.2326, 0.523, 0.8338], ["O", 0.264, 0.2895, 0.467], ["O", 0.1552, 0.8842, 0.7544], ["O", 0.734, 0.1061, 0.6099], ["O", 0.8256, 0.6378, 0.7819], ["O", 0.9786, 0.4459, 0.5887], ["O", 0.036, 0.4639, 0.6677], ["O", 0.2482, 0.5989, 0.9083], ["Ca", 0.8417, 0.0719, 0.8895], ["Si", 0.5536, 0.4844, 0.8366], ["Si", 0.5177, 0.3841, 0.7518], ["Si", 0.3359, 0.5464, 0.7152], ["O", 0.0827, 0.5311, 0.4625], ["O", 0.9094, 0.2749, 0.637], ["Si", 0.9394, 0.5534, 0.6869], ["Si", 0.1087, 0.1398, 0.5499], ["O", 0.8854, 0.0611, 0.6677], ["O", 0.6665, 0.9868, 0.6752], ["O", 0.3591, 0.1082, 0.6336], ["Si", 0.2073, 0.6147, 0.7976], ["Ca", 0.3058, 0.4546, 0.6086], ["O", 0.0756, 0.0131, 0.5626], ["Si", 0.7723, 0.3345, 0.8699], ["Si", 0.5789, 0.8743, 0.6863], ["O", 0.0625, 0.8998, 0.8306], ["O", 0.6691, 0.4302, 0.8582], ["Si", 0.6468, 0.6367, 0.5001], ["O", 0.6315, 0.2994, 0.5822], ["O", 0.1717, 0.7538, 0.4708], ["O", 0.2308, 0.9109, 0.6566], ["Si", 0.1219, 0.6666, 0.9259], ["O", 0.7917, 0.718, 0.9487], ["O", 0.7089, 0.2422, 0.4715], ["O", 0.9992, 0.0473, 0.7669], ["Ca", 0.5085, 0.9428, 0.92], ["Si", 0.7728, 0.0046, 0.6428], ["O", 0.3364, 0.041, 0.7081], ["Ca", 0.8679, 0.7935, 0.84], ["O", 0.1453, 0.1291, 0.4403], ["Si", 0.5867, 0.382, 0.6198], ["Ca", 0.2915, 0.7339, 0.6379], ["O", 0.3699, 0.8963, 0.4505], ["O", 0.5152, 0.399, 0.8007]]}, "structure_after_r2scan": {"lattice_angstrom": [[11.336, 0.0, 0.0], [0.0, 11.336, 0.0], [0.0, 0.0, 33.439]], "sites_fractional": [["Ga", 0.0254, 0.0155, 0.421], ["Ga", 0.2457, 0.2399, 0.41], ["Ga", 0.9964, 0.4814, 0.4209], ["Ga", 0.2677, 0.7875, 0.4279], ["Ga", 0.4843, 0.9806, 0.4308], ["Ga", 0.7834, 0.291, 0.4281], ["Ga", 0.5208, 0.5153, 0.4261], ["Ga", 0.7336, 0.7268, 0.42], ["As", 0.1242, 0.3761, 0.3757], ["As", 0.3914, 0.1196, 0.3804], ["As", 0.1308, 0.8767, 0.3798], ["As", 0.3748, 0.6308, 0.3873], ["As", 0.6326, 0.3802, 0.3836], ["As", 0.877, 0.1333, 0.3854], ["As", 0.6211, 0.876, 0.3846], ["As", 0.8782, 0.6197, 0.3802], ["Ga", 0.9957, 0.2457, 0.3376], ["Ga", 0.2536, 0.0022, 0.3382], ["Ga", 0.0006, 0.7513, 0.3392], ["Ga", 0.2573, 0.508, 0.3395], ["Ga", 0.5068, 0.2549, 0.3393], ["Ga", 0.7512, 0.0022, 0.3417], ["Ga", 0.4983, 0.7505, 0.3408], ["Ga", 0.7516, 0.5004, 0.3381], ["As", 0.125, 0.125, 0.2966], ["As", 0.375, 0.375, 0.2966], ["As", 0.125, 0.625, 0.2966], ["As", 0.375, 0.875, 0.2966], ["As", 0.625, 0.125, 0.2966], ["As", 0.875, 0.375, 0.2966], ["As", 0.625, 0.625, 0.2966], ["As", 0.875, 0.875, 0.2966], ["Ga", 0.0, 0.0, 0.2543], ["Ga", 0.25, 0.25, 0.2543], ["Ga", 0.0, 0.5, 0.2543], ["Ga", 0.25, 0.75, 0.2543], ["Ga", 0.5, 0.0, 0.2543], ["Ga", 0.75, 0.25, 0.2543], ["Ga", 0.5, 0.5, 0.2543], ["Ga", 0.75, 0.75, 0.2543], ["As", 0.125, 0.375, 0.2119], ["As", 0.375, 0.125, 0.2119], ["As", 0.125, 0.875, 0.2119], ["As", 0.375, 0.625, 0.2119], ["As", 0.625, 0.375, 0.2119], ["As", 0.875, 0.125, 0.2119], ["As", 0.625, 0.875, 0.2119], ["As", 0.875, 0.625, 0.2119], ["Ga", 0.0, 0.25, 0.1695], ["Ga", 0.25, 0.0, 0.1695], ["Ga", 0.0, 0.75, 0.1695], ["Ga", 0.25, 0.5, 0.1695], ["Ga", 0.5, 0.25, 0.1695], ["Ga", 0.75, 0.0, 0.1695], ["Ga", 0.5, 0.75, 0.1695], ["Ga", 0.75, 0.5, 0.1695], ["As", 0.125, 0.125, 0.1271], ["As", 0.375, 0.375, 0.1271], ["As", 0.125, 0.625, 0.1271], ["As", 0.375, 0.875, 0.1271], ["As", 0.625, 0.125, 0.1271], ["As", 0.875, 0.375, 0.1271], ["As", 0.625, 0.625, 0.1271], ["As", 0.875, 0.875, 0.1271], ["Ga", 0.0029, 0.998, 0.0845], ["Ga", 0.2434, 0.2521, 0.0835], ["Ga", 0.9992, 0.4953, 0.0839], ["Ga", 0.258, 0.7411, 0.0871], ["Ga", 0.5008, 0.003, 0.0839], ["Ga", 0.7432, 0.2535, 0.084], ["Ga", 0.5008, 0.5028, 0.0852], ["Ga", 0.7547, 0.7447, 0.0826], ["As", 0.108, 0.3617, 0.0391], ["As", 0.3679, 0.1246, 0.0409], ["As", 0.1339, 0.8612, 0.0471], ["As", 0.3803, 0.6237, 0.04], ["As", 0.6144, 0.3808, 0.0408], ["As", 0.8748, 0.1284, 0.0436], ["As", 0.6245, 0.8745, 0.0416], ["As", 0.8709, 0.6075, 0.0387], ["Ga", 0.9386, 0.2541, 0.9875], ["Ga", 0.2697, 0.9654, 0.0036], ["Ga", 0.041, 0.7074, 0.0085], ["Ga", 0.2426, 0.4932, 0.0048], ["Ga", 0.4601, 0.2775, 0.9995], ["Ga", 0.7613, 0.9945, 0.0026], ["Ga", 0.4817, 0.774, 0.9983], ["Ga", 0.7593, 0.4584, 0.9898], ["Si", 0.2411, 0.3186, 0.9334], ["Ca", 0.8464, 0.1227, 0.784], ["O", 0.8626, 0.8794, 0.5275], ["O", 0.3024, 0.4239, 0.685], ["O", 0.8796, 0.9045, 0.9824], ["O", 0.9962, 0.6222, 0.7227], ["O", 0.5232, 0.5847, 0.5293], ["Si", 0.3615, 0.8243, 0.8302], ["Ca", 0.7539, 0.6757, 0.6302], ["O", 0.4074, 0.5989, 0.5974], ["Si", 0.7381, 0.1738, 0.5735], ["Si", 0.1493, 0.8921, 0.8739], ["O", 0.0729, 0.1741, 0.6921], ["O", 0.8889, 0.8649, 0.9022], ["Ca", 0.059, 0.8432, 0.5265], ["O", 0.5534, 0.8557, 0.7346], ["Si", 0.6755, 0.2058, 0.9493], ["Ca", 0.4318, 0.2405, 0.5037], ["O", 0.669, 0.5238, 0.9494], ["O", 0.1649, 0.5657, 0.6138], ["O", 0.6836, 0.1004, 0.5352], ["O", 0.6193, 0.4982, 0.6028], ["Ca", 0.13, 0.9951, 0.7053], ["O", 0.4795, 0.4871, 0.7341], ["Si", 0.5382, 0.6037, 0.5814], ["O", 0.018, 0.7469, 0.9552], ["Si", 0.8541, 0.9027, 0.4806], ["Ca", 0.9223, 0.5003, 0.5124], ["O", 0.4054, 0.9076, 0.7961], ["Si", 0.3592, 0.9715, 0.6625], ["O", 0.3531, 0.6528, 0.6984], ["O", 0.2923, 0.7113, 0.8107], ["O", 0.8074, 0.8622, 0.6213], ["Si", 0.0428, 0.5123, 0.6251], ["Si", 0.5986, 0.7153, 0.8463], ["O", 0.8872, 0.3968, 0.4497], ["Si", 0.1747, 0.1862, 0.4823], ["O", 0.8667, 0.2339, 0.563], ["O", 0.2504, 0.1361, 0.5222], ["O", 0.2267, 0.1776, 0.9334], ["O", 0.7637, 0.2819, 0.9782], ["Si", 0.6875, 0.9584, 0.8282], ["O", 0.0554, 0.1968, 0.5088], ["O", 0.0213, 0.5694, 0.9097], ["O", 0.9857, 0.9544, 0.4693], ["O", 0.1089, 0.3722, 0.9326], ["Ca", 0.3475, 0.8168, 0.7362], ["O", 0.1387, 0.7684, 0.8969], ["Si", 0.6743, 0.1038, 0.4855], ["O", 0.0992, 0.2312, 0.5835], ["O", 0.6564, 0.0432, 0.7917], ["O", 0.4681, 0.868, 0.6613], ["O", 0.2922, 0.5745, 0.503], ["O", 0.4575, 0.504, 0.8682], ["O", 0.8386, 0.7841, 0.455], ["Si", 0.6686, 0.6589, 0.9351], ["Si", 0.9679, 0.2826, 0.5935], ["O", 0.8258, 0.48, 0.7011], ["O", 0.8309, 0.2319, 0.8383], ["O", 0.0774, 0.6157, 0.7969], ["Si", 0.1132, 0.0882, 0.9372], ["Si", 0.9419, 0.1781, 0.6779], ["O", 0.47, 0.3322, 0.6324], ["O", 0.8917, 0.3902, 0.8919], ["O", 0.8305, 0.9674, 0.8318], ["Ca", 0.3628, 0.2301, 0.6811], ["O", 0.7547, 0.587, 0.5196], ["O", 0.6284, 0.9764, 0.8714], ["O", 0.3059, 0.3587, 0.8931], ["O", 0.6118, 0.7204, 0.5877], ["O", 0.5368, 0.0781, 0.4735], ["O", 0.3884, 0.3939, 0.5433], ["O", 0.2636, 0.5356, 0.7575], ["Si", 0.4084, 0.4979, 0.5119], ["O", 0.2919, 0.9006, 0.8649], ["O", 0.3855, 0.8874, 0.9749], ["Si", 0.315, 0.4932, 0.8768], ["Ca", 0.4904, 0.0491, 0.7586], ["Si", 0.8917, 0.8132, 0.9462], ["O", 0.6722, 0.8082, 0.8186], ["Si", 0.9838, 0.439, 0.9245], ["O", 0.5901, 0.5997, 0.817], ["O", 0.1028, 0.0123, 0.8953], ["O", 0.4647, 0.4396, 0.4716], ["O", 0.4708, 0.7697, 0.8584], ["Ca", 0.6657, 0.6774, 0.7519], ["O", 0.6706, 0.3608, 0.7402], ["O", 0.5563, 0.7386, 0.9493], ["O", 0.6242, 0.7919, 0.5058], ["O", 0.8452, 0.2431, 0.709], ["O", 0.9553, 0.8, 0.7752], ["O", 0.0704, 0.638, 0.5295], ["O", 0.9399, 0.6047, 0.6441], ["Si", 0.7546, 0.3537, 0.7015], ["Si", 0.0593, 0.9011, 0.7824], ["O", 0.7573, 0.0031, 0.467], ["O", 0.7196, 0.2331, 0.9039], ["O", 0.3182, 0.3661, 0.9728], ["O", 0.4682, 0.2451, 0.7391], ["O", 0.6285, 0.6226, 0.4519], ["O", 0.7037, 0.0655, 0.9556], ["O", 0.6723, 0.6794, 0.8857], ["Si", 0.1573, 0.6178, 0.4921], ["O", 0.9237, 0.4244, 0.969], ["Ca", 0.6932, 0.8828, 0.5602], ["O", 0.1449, 0.9992, 0.9718], ["O", 0.5373, 0.2323, 0.9545], ["O", 0.6885, 0.3464, 0.659], ["Si", 0.965, 0.6564, 0.7692], ["O", 0.6615, 0.7282, 0.6844], ["O", 0.1611, 0.6143, 0.9758], ["O", 0.9879, 0.1583, 0.9437], ["O", 0.2436, 0.499, 0.835], ["O", 0.2657, 0.2839, 0.4648], ["O", 0.1676, 0.8622, 0.7553], ["O", 0.7429, 0.076, 0.6084], ["O", 0.8384, 0.6171, 0.7841], ["O", 0.9805, 0.4278, 0.5901], ["O", 0.0441, 0.4417, 0.6691], ["O", 0.2567, 0.5842, 0.9088], ["Ca", 0.8375, 0.0568, 0.8927], ["Si", 0.5626, 0.4674, 0.8372], ["Si", 0.5298, 0.3637, 0.753], ["Si", 0.3448, 0.5215, 0.7159], ["O", 0.0872, 0.5218, 0.4646], ["O", 0.9203, 0.2517, 0.6368], ["Si", 0.9515, 0.5346, 0.6886], ["Si", 0.1212, 0.1294, 0.5489], ["O", 0.8914, 0.0432, 0.6694], ["O", 0.6738, 0.9665, 0.6759], ["O", 0.3732, 0.0828, 0.6348], ["Si", 0.2188, 0.5903, 0.7989], ["Ca", 0.3156, 0.4282, 0.6086], ["O", 0.0917, 0.0019, 0.5617], ["Si", 0.7815, 0.3209, 0.8705], ["Si", 0.5906, 0.8519, 0.6881], ["O", 0.0784, 0.8818, 0.8318], ["O", 0.6804, 0.4176, 0.8582], ["Si", 0.6459, 0.6559, 0.5015], ["O", 0.6486, 0.2784, 0.5842], ["O", 0.1736, 0.7452, 0.4706], ["O", 0.2422, 0.8881, 0.6592], ["Si", 0.13, 0.6526, 0.9269], ["O", 0.7901, 0.7133, 0.9516], ["O", 0.706, 0.2355, 0.4725], ["O", 0.0122, 0.026, 0.768], ["Ca", 0.4911, 0.9139, 0.9145], ["Si", 0.7828, 0.9822, 0.6442], ["O", 0.3491, 0.0196, 0.7096], ["Ca", 0.8829, 0.7768, 0.8429], ["O", 0.1467, 0.1208, 0.4395], ["Si", 0.6001, 0.3627, 0.6205], ["Ca", 0.2971, 0.7103, 0.6382], ["O", 0.3666, 0.8933, 0.4494], ["O", 0.5244, 0.38, 0.8018]]}, "definitions": "The barrier for holes is the channel's valence edge less the insulator's, and that for electrons is the insulator's conduction edge less the channel's. By our own rule, the glass's valence edge passes over one filled level for every 20 anions, which in oxides usually puts it 0.2 to 0.7 eV under the highest, and with nitrogen can put it further. Its conduction edge passes over up to as many empty levels that are spread over fewer than ten atoms.", "run_times": ["r²SCAN and HSE06 on the channel's crystal in our DFT code (8 atoms): 46 s on 16 vCPUs (Intel Xeon).", "melt, quench and vibrations of the glass with PET-MAD, 6 runs (116 atoms): 2,373 to 3,043 s each on 4 vCPUs (AMD EPYC).", "r²SCAN relaxation of the glass in our DFT code, 6 runs (116 atoms): 282 to 1,093 s each on 16 vCPUs (AMD EPYC, Intel Xeon).", "levels of the glass in our DFT code, once with HSE06 and twice with dielectric-dependent PBE0, 6 runs (116 atoms): 269 to 482 s each on 16 vCPUs (AMD EPYC, Intel Xeon).", "melt and quench of the insulator on the channel with PET-MAD, 10 runs (243 atoms): 839 to 1,523 s each on 16 vCPUs (AMD EPYC, Intel Xeon).", "r²SCAN relaxation of the stack in our DFT code, 10 runs (243 atoms): 170 to 645 s each on 16 vCPUs (AMD EPYC, Intel Xeon)."]}